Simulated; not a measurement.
{"material": "amorphous Si₀.₆Zr₀.₄O₂ on GaAs", "family": "amorphous insulators on silicon, germanium and other cubic channels", "design": {"channel": "GaAs", "host": "Si", "guest": "Zr", "share": 0.4, "nitrogen": 0}, "what": "one cell of amorphous Si₀.₆Zr₀.₄O₂", "formula": "Zr14O70Si21", "method": "Quenched from the melt with the learned potential PET-MAD, which also gave the vibrations, and relaxed with its cell in r²SCAN (our DFT code). The gap with vibrations is from one snapshot, so its difference from the gap at rest is noisy. A gap is at Γ. It passes over one filled level for every 20 anions, and up to as many empty ones that are spread over fewer than ten atoms. The optical permittivity is from r²SCAN in VASP.", "check_against_measurements": {"summary": "This method failed its check, against internal photoemission from one group on 12 channels and photoemission from seven groups on silicon. Between channels, a change in the insulator's conduction edge over the channel's valence edge was 0.68 eV off (root mean square), where 0.5 was allowed and predicting no change gives 0.70. A change of insulator was 0.69 eV off for electrons, against 0.64, and 0.87 for holes, against 0.92. Without silica, both were about twice as far off as predicting no change. Against internal photoemission, the conduction edges of insulators other than silica lay 0.5 eV too low on silicon, on average, and 0.5 eV too high on germanium. Barriers for holes were 0.7 eV too high on average, and Al₂O₃'s and HfO₂'s on silicon 0.9 to 2.3 eV too high. Nine of the alloy channels weren't compared, SiGe among them. The channel's gap, which the barrier for electrons subtracts, is unchecked, as are the density, the permittivity and the bonds.", "properties": {}}, "caveats": ["By our own rule, a cell is partly crystallised if its cations' strongest Bragg peak is over half a perfect crystal's. Glassy ones have 0.15 to 0.4 of it, and some lie between.", "The hybrid's gaps of these glasses can miss those of real films by about 2 eV either way. Silica's is 9.9 eV against a measured 8.9 (Afanas'ev and Stesmans, 2000)."], "quench_ps": 13.8, "partly_crystallised": false, "density_g_cm3": 3.279, "optical_permittivity_zz": 2.868, "gap_ev": {"r2scan": 5.358, "hse06": 6.553, "dielectric_dependent_pbe0": 8.361, "dielectric_dependent_pbe0_with_vibrations": 7.849}, "cations": {"Si": {"anions_around": 4.0, "median_bond_angstrom": 1.624}, "Zr": {"anions_around": 5.714, "median_bond_angstrom": 2.103}}, "largest_force_left_ev_angstrom": 0.047, "structure_from_learned_potential": {"lattice_angstrom": [[11.546, 0.0, 0.0], [0.0, 11.546, 0.0], [0.0, 0.0, 11.546]], "sites_fractional": [["O", 0.8169, 0.7357, 0.2036], ["Si", 0.9299, 0.2612, 0.1387], ["Zr", 0.7563, 0.8278, 0.3618], ["O", 0.6382, 0.5847, 0.8204], ["Si", 0.1247, 0.5242, 0.5527], ["Si", 0.4945, 0.8069, 0.7449], ["O", 0.9448, 0.7914, 0.3687], ["O", 0.6926, 0.5392, 0.1912], ["O", 0.0408, 0.5871, 0.2308], ["O", 0.3714, 0.8009, 0.3677], ["O", 0.1615, 0.0241, 0.6242], ["O", 0.1776, 0.8751, 0.9343], ["O", 0.7864, 0.8829, 0.9689], ["Zr", 0.1889, 0.1764, 0.5477], ["O", 0.0587, 0.2627, 0.7793], ["Zr", 0.1385, 0.2298, 0.9286], ["Si", 0.2607, 0.6938, 0.6896], ["Zr", 0.9585, 0.5895, 0.9021], ["Si", 0.5118, 0.4849, 0.449], ["Si", 0.2605, 0.8762, 0.3218], ["O", 0.7744, 0.2531, 0.7445], ["O", 0.3014, 0.2106, 0.1658], ["O", 0.0512, 0.6338, 0.5047], ["O", 0.6002, 0.7572, 0.3614], ["O", 0.7435, 0.9751, 0.2762], ["Si", 0.472, 0.7132, 0.3229], ["Zr", 0.3636, 0.3518, 0.0884], ["O", 0.7719, 0.4561, 0.6393], ["O", 0.1773, 0.7961, 0.2436], ["Zr", 0.5572, 0.23, 0.4326], ["O", 0.8754, 0.0744, 0.6185], ["O", 0.8849, 0.1345, 0.1784], ["O", 0.8055, 0.2678, 0.5167], ["O", 0.6237, 0.7709, 0.6982], ["O", 0.5807, 0.5587, 0.5457], ["Zr", 0.0164, 0.7566, 0.1986], ["O", 0.9839, 0.2656, 0.008], ["Si", 0.5716, 0.4736, 0.8777], ["Zr", 0.472, 0.6848, 0.0193], ["O", 0.028, 0.2222, 0.5281], ["O", 0.2397, 0.5748, 0.6184], ["O", 0.699, 0.2037, 0.3045], ["O", 0.6011, 0.4008, 0.371], ["Zr", 0.8059, 0.2867, 0.9074], ["Si", 0.9033, 0.1664, 0.5162], ["O", 0.7839, 0.9334, 0.7639], ["O", 0.5286, 0.3261, 0.132], ["O", 0.2857, 0.3085, 0.9433], ["O", 0.4646, 0.7112, 0.1832], ["Si", 0.0312, 0.3996, 0.7717], ["O", 0.486, 0.5142, 0.9866], ["O", 0.1808, 0.9187, 0.4297], ["O", 0.4518, 0.1316, 0.5525], ["O", 0.887, 0.0998, 0.3954], ["O", 0.1575, 0.4462, 0.4429], ["Si", 0.1854, 0.7364, 0.9351], ["O", 0.6443, 0.0536, 0.6312], ["Si", 0.7412, 0.3213, 0.6299], ["Zr", 0.4353, 0.3001, 0.6764], ["O", 0.808, 0.3274, 0.1071], ["O", 0.3064, 0.6955, 0.9866], ["O", 0.0171, 0.9013, 0.0994], ["Si", 0.8, 0.1021, 0.286], ["O", 0.0984, 0.4767, 0.8678], ["O", 0.0433, 0.4542, 0.644], ["O", 0.4555, 0.1606, 0.3201], ["O", 0.0146, 0.3238, 0.2279], ["O", 0.6066, 0.2968, 0.5993], ["O", 0.3052, 0.9937, 0.2571], ["O", 0.4839, 0.4211, 0.7832], ["Si", 0.1449, 0.9001, 0.564], ["Zr", 0.1244, 0.451, 0.2727], ["Si", 0.8386, 0.9866, 0.8901], ["O", 0.5229, 0.8056, 0.8857], ["O", 0.8304, 0.6896, 0.5308], ["O", 0.4347, 0.3745, 0.4953], ["O", 0.1437, 0.0792, 0.0007], ["O", 0.4595, 0.9329, 0.6943], ["O", 0.266, 0.4562, 0.1784], ["O", 0.8476, 0.678, 0.7965], ["O", 0.856, 0.587, 0.0351], ["O", 0.6628, 0.3795, 0.927], ["O", 0.1735, 0.6923, 0.8008], ["Si", 0.508, 0.063, 0.6654], ["Si", 0.7677, 0.9858, 0.6306], ["Si", 0.9599, 0.7389, 0.5006], ["Zr", 0.711, 0.7654, 0.8695], ["O", 0.9014, 0.4249, 0.8315], ["O", 0.3962, 0.7088, 0.7256], ["O", 0.0704, 0.6879, 0.0029], ["O", 0.2678, 0.28, 0.6556], ["O", 0.6605, 0.6975, 0.0316], ["O", 0.7623, 0.9035, 0.5189], ["Si", 0.0761, 0.9573, 0.9865], ["Si", 0.3225, 0.1323, 0.2804], ["O", 0.796, 0.1134, 0.9253], ["O", 0.2343, 0.806, 0.6139], ["Si", 0.7563, 0.6404, 0.1203], ["O", 0.9783, 0.9794, 0.8858], ["Zr", 0.7117, 0.6122, 0.6411], ["Zr", 0.6674, 0.3703, 0.205], ["O", 0.4476, 0.5802, 0.3683], ["O", 0.4789, 0.1546, 0.7662], ["O", 0.2396, 0.1745, 0.3849], ["O", 0.0145, 0.8448, 0.5769]]}, "structure_after_r2scan": {"lattice_angstrom": [[11.378, -0.159, 0.469], [-0.159, 11.527, 0.14], [0.469, 0.14, 11.556]], "sites_fractional": [["O", 0.8186, 0.7311, 0.2016], ["Si", 0.9311, 0.267, 0.1126], ["Zr", 0.7533, 0.8234, 0.3585], ["O", 0.652, 0.5759, 0.8134], ["Si", 0.1293, 0.5466, 0.5355], ["Si", 0.5021, 0.8009, 0.7523], ["O", 0.9446, 0.8057, 0.3628], ["O", 0.6921, 0.5315, 0.2022], ["O", 0.0402, 0.5967, 0.2362], ["O", 0.36, 0.7884, 0.3785], ["O", 0.1252, 0.0301, 0.63], ["O", 0.1825, 0.8805, 0.9138], ["O", 0.7757, 0.8822, 0.9633], ["Zr", 0.1594, 0.1907, 0.5834], ["O", 0.0395, 0.2664, 0.7398], ["Zr", 0.1542, 0.2492, 0.8852], ["Si", 0.2578, 0.7028, 0.6925], ["Zr", 0.9795, 0.5862, 0.9058], ["Si", 0.4922, 0.4704, 0.4639], ["Si", 0.2604, 0.8752, 0.3335], ["O", 0.7827, 0.2573, 0.7309], ["O", 0.2986, 0.2201, 0.2118], ["O", 0.0567, 0.6526, 0.4865], ["O", 0.5922, 0.751, 0.371], ["O", 0.7488, 0.9709, 0.2701], ["Si", 0.465, 0.7025, 0.3349], ["Zr", 0.3605, 0.3449, 0.0998], ["O", 0.7816, 0.4554, 0.6126], ["O", 0.1824, 0.8117, 0.2418], ["Zr", 0.5792, 0.2086, 0.4515], ["O", 0.883, 0.0743, 0.5972], ["O", 0.8925, 0.135, 0.1556], ["O", 0.7879, 0.2546, 0.5004], ["O", 0.632, 0.7647, 0.6954], ["O", 0.5707, 0.5489, 0.5457], ["Zr", 0.0247, 0.7671, 0.1929], ["O", 0.983, 0.2697, 0.9775], ["Si", 0.5724, 0.468, 0.8777], ["Zr", 0.4733, 0.6773, 0.0314], ["O", 0.0211, 0.2433, 0.5017], ["O", 0.2385, 0.5998, 0.6034], ["O", 0.7064, 0.196, 0.299], ["O", 0.5796, 0.3814, 0.3839], ["Zr", 0.8046, 0.2844, 0.8962], ["Si", 0.9028, 0.1699, 0.4924], ["O", 0.7869, 0.9324, 0.7552], ["O", 0.5265, 0.3261, 0.1374], ["O", 0.2939, 0.307, 0.954], ["O", 0.4667, 0.7026, 0.195], ["Si", 0.0211, 0.4035, 0.7521], ["O", 0.4851, 0.5105, 0.9895], ["O", 0.1716, 0.9062, 0.4437], ["O", 0.4565, 0.1283, 0.5765], ["O", 0.8971, 0.1026, 0.3734], ["O", 0.165, 0.4642, 0.43], ["Si", 0.1933, 0.744, 0.9388], ["O", 0.6527, 0.0597, 0.6264], ["Si", 0.7415, 0.3217, 0.62], ["Zr", 0.4307, 0.2938, 0.6985], ["O", 0.8021, 0.324, 0.0947], ["O", 0.3124, 0.7102, 0.9918], ["O", 0.0259, 0.9116, 0.088], ["Si", 0.8088, 0.0987, 0.2709], ["O", 0.1068, 0.4485, 0.8498], ["O", 0.0423, 0.4762, 0.6323], ["O", 0.4678, 0.1606, 0.3437], ["O", 0.0102, 0.3351, 0.1988], ["O", 0.602, 0.3028, 0.6053], ["O", 0.3181, 0.9991, 0.2847], ["O", 0.4825, 0.424, 0.7869], ["Si", 0.126, 0.902, 0.5783], ["Zr", 0.1172, 0.4568, 0.2653], ["Si", 0.8367, 0.9853, 0.8805], ["O", 0.5301, 0.7884, 0.8894], ["O", 0.8238, 0.6875, 0.5191], ["O", 0.4043, 0.3792, 0.5385], ["O", 0.1442, 0.0944, 0.9596], ["O", 0.4714, 0.9317, 0.717], ["O", 0.2646, 0.4686, 0.1667], ["O", 0.8791, 0.6855, 0.817], ["O", 0.8675, 0.5743, 0.0411], ["O", 0.6555, 0.3683, 0.9204], ["O", 0.1765, 0.6762, 0.8156], ["Si", 0.5167, 0.0634, 0.6841], ["Si", 0.7729, 0.9839, 0.6217], ["Si", 0.9552, 0.7468, 0.4919], ["Zr", 0.7246, 0.7568, 0.8644], ["O", 0.8965, 0.4375, 0.8237], ["O", 0.3952, 0.7147, 0.721], ["O", 0.0765, 0.6915, 0.0156], ["O", 0.2574, 0.2421, 0.7206], ["O", 0.6695, 0.6817, 0.03], ["O", 0.7594, 0.9029, 0.5128], ["Si", 0.0799, 0.9676, 0.965], ["Si", 0.3306, 0.1355, 0.3184], ["O", 0.7921, 0.1111, 0.9126], ["O", 0.2163, 0.8251, 0.6457], ["Si", 0.7615, 0.6319, 0.1226], ["O", 0.978, 0.975, 0.8728], ["Zr", 0.6991, 0.6018, 0.6286], ["Zr", 0.6627, 0.3611, 0.2104], ["O", 0.437, 0.5679, 0.3814], ["O", 0.4932, 0.1542, 0.7853], ["O", 0.2507, 0.1651, 0.4362], ["O", 0.9935, 0.8411, 0.5858]]}, "run_times": ["r²SCAN and HSE06 on the channel's crystal in our DFT code (8 atoms): 46 s on 16 vCPUs (Intel Xeon).", "melt, quench and vibrations of the glass with PET-MAD, 6 runs (105 atoms): 914 to 1,838 s each on 4 vCPUs (AMD EPYC, Intel Xeon).", "r²SCAN relaxation of the glass in our DFT code, 6 runs (105 atoms): 167 to 313 s each on 16 vCPUs (AMD EPYC).", "levels of the glass in our DFT code, once with HSE06 and twice with dielectric-dependent PBE0, 6 runs (105 atoms): 193 to 270 s each on 16 vCPUs (AMD EPYC).", "melt and quench of the insulator on the channel with PET-MAD, 10 runs (235 atoms): 821 to 1,258 s each on 16 vCPUs (AMD EPYC).", "r²SCAN relaxation of the stack in our DFT code, 10 runs (235 atoms): 200 to 615 s each on 16 vCPUs (AMD EPYC, Intel Xeon)."]}